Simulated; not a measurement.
{"formula": "Mg2GaPN4", "space_group": "Pmn2_1", "property": "vacancy", "of": {"defect": "N vacancy", "site": ["N", "4b", 0.2226, 0.8126, 0.089], "charge": 0}, "method": {"name": "r²SCAN supercell, relaxed in a fixed cell", "program": "dft", "known_error": "In 25 pure metals the vacancy's energy was 0.3 eV from the measured one on average and up to 1.1 eV off, and five vacancies other than O's in compounds with a gap were 0.2 to 1.1 eV too low; no alloy or metallic compound was checked, and of magnetic compounds only two oxides, whose O vacancies were 0.3 and 0.9 eV too high."}, "notes": ["It is in a supercell of 128 atoms that repeats every 11.9 Å.", "In the compound the chemical potential of N is at most its element's, and wherever it is lower, the vacancy costs less by as much.", "Only the neutral defect was calculated, though in a crystal with a gap a charged one may cost less.", "An element's sites are numbered in the order in which the structure lists them.", "The remaining notes are on the crystal's structure and ground state.", "The gap in r²SCAN is typically 20 to 30% too narrow, by our tests."], "values": {"formation_energy_with_its_atom_put_in_its_element_eV": 3.83, "the_same_with_no_atom_moved_eV": 4.18, "element_as": "N₂ molecules", "change_of_net_moment_muB": 1.0}, "structure": {"cell": {"a": 6.144, "b": 5.633, "c": 5.075}, "sites": [["Mg", "4b", 0.2479, 0.171, 0], ["Ga", "2a", 0, 0.3542, 0.4933], ["P", "2a", 0, 0.6644, 0.9904], ["N", "2a", 0, 0.3924, 0.1112], ["N", "2a", 0, 0.6553, 0.667], ["N", "4b", 0.2226, 0.8126, 0.089]], "relaxed_in": "r²SCAN", "starting_structure": "a calculated one from the Alexandria database"}, "ground_state": {"method": "r²SCAN", "program": "dft", "energy_above_hull_meV_per_atom": 34, "magnetic_order": "none"}, "notes_on_the_results": {"notes": ["Of the sites that DFT relaxed, the cheapest is N3.", "Relaxing moves the nearest atoms: 1 P by 0.02 Å outwards; 1 Ga by under 0.01 Å.", "The crystal's gap in r²SCAN is 3.13 eV, and the vacancy leaves 1.0 electrons in it, about 1.4 eV above the valence band, and 1.0 empty states in it, about 2.5 eV above the valence band. Further filled levels lie up to about 0.1 eV above the valence band.", "A learned potential (PET-OMat) gave DFT its first guesses, and found no other low minimum by pushing the atoms around this vacancy. Also relaxed: N1, 0.12 eV higher (its largest move is Ga's 0.15 Å and its highest filled level lies about 1.6 eV above the valence band); N2, 0.21 eV higher (its largest move is Ga's 0.13 Å and its highest filled level lies about 1.9 eV above the valence band)."]}, "run_times": {"this_property": ["The learned potential PET-OMat, relaxations of a supercell with a vacancy (127 atoms, 3 defect positions): 2.9 min on 16 vCPUs (AMD EPYC).", "r²SCAN relaxation in a fixed cell, 7 runs (4 k-points): from 30 s (127 atoms, 5 steps) to 63 s (127 atoms, spin-polarised, 5 steps) on 16 vCPUs, summing to 5.2 min.", "r²SCAN single point, 11 runs (127 atoms, spin-polarised): from 35 s (4 k-points) to 2.5 min (16 k-points) on 16 vCPUs (AMD EPYC), summing to 9.8 min.", "r²SCAN single point, 2 runs (16 atoms): 7 s (32 k-points) and 13 s (128 k-points) on 4 vCPUs (AMD EPYC).", "Together these used 4.8 vCPU-hours.", "Its runs, timed or not, include those on the perfect crystal, but not any shared ones behind its element's energy."]}}